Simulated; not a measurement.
{"formula": "Ca2CePaP4", "space_group": "P2/m", "property": "Bader charges", "method": {"name": "r²SCAN, with Bader's analysis of the density", "program": "our DFT code", "known_error": "In our tests on over 100 crystals, our DFT code's and VASP's mean charges of an element differed by 0.01 e in the median, and by about 0.3 e at most, in perchlorates, where our DFT code's match a calculation with all the electrons."}, "notes": ["A Bader charge is not an oxidation state: in a salt it's usually smaller, and in an alloy it also counts how the atoms share the space.", "Our own script averages the atoms' charges, and gives any maximum of the density on a bond between two like atoms of a non-metal or metalloid to those atoms.", "Electrons between the atoms, as in an electride, count as an atom's unless the density has a maximum there.", "The values leave out spin–orbit coupling.", "The remaining notes are on the crystal's structure and ground state.", "Few compounds of Pa have been made, so a missing competing phase is likelier than usual.", "r²SCAN leaves the 4f electron of trivalent Ce at the Fermi level, which can make an insulator a metal. A partly filled 4f shell has several states in r²SCAN, and a calculation can end in one that is up to 0.1 eV per atom above the lowest.", "DFT can miss strong correlation in the 5f bands of protactinium, so the real states at the Fermi level may be quite different.", "r²SCAN can give a metal moments that are too large, or that the real one lacks, and can choose the wrong order."], "caution": "The crystal's structure or ground state is in some doubt; see the notes after the results.", "structure": {"cell": {"a": 7.073, "b": 4.137, "c": 7.161, "beta": 109.58}, "sites": [["Ca", "1a", 0, 0, 0], ["Ca", "1f", 0, 0.5, 0.5], ["Ce", "1e", 0.5, 0.5, 0], ["Pa", "1g", 0.5, 0, 0.5], ["P", "2m", 0.2659, 0, 0.7404], ["P", "2n", 0.2693, 0.5, 0.268]], "relaxed_in": "r²SCAN", "starting_structure": "a calculated one from the Alexandria database"}, "values": {"mean_charges_e": {"Ca": 1.45, "Ce": 1.69, "Pa": 2.01, "P": -1.65}, "mean_basin_volumes_Å3": {"Ca": 14.1, "Ce": 20.4, "Pa": 20.6, "P": 32.1}}, "ground_state": {"method": "r²SCAN", "program": "our DFT code", "energy_above_hull_meV_per_atom": 22, "magnetic_order": "ferromagnetic", "kind_of_order_is_decided_in_this_method": false}, "notes_on_the_results": {"notes": ["The remaining notes are on the crystal's structure and ground state.", "The magnetic order is undecided, since the lowest states are too close to rank with confidence."]}, "run_times": {"this_property": ["Our DFT code, r²SCAN single point with Bader charges (8 atoms, 432 k-points, spin-polarised): 51 s on 16 vCPUs (AMD EPYC)."]}}